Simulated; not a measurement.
{"formula": "Ca6S5", "space_group": "C2/m", "property": "effective masses", "method": {"name": "r²SCAN+rVV10 without spin–orbit coupling or phonons, as the bare bands' conductivity masses, averaged over each edge's carriers at 300 K", "program": "The DFT code and BoltzTraP2 26.3.1"}, "notes": ["A carrier's mass is the harmonic mean over directions.", "The distance to the next band is the least at one k-point, among the states within 0.1 eV of the edge.", "Coordinates of k are in the reciprocal axes of the conventional cell."], "caution": "Some of these results are doubtful; see the notes after them.", "structure": {"cell": {"a": 6.927, "b": 11.999, "c": 6.929, "beta": 109.49}, "sites": [["Ca", "4i", 0.2511, 0, 0.7496], ["Ca", "8j", 0.249, 0.334, 0.749], ["S", "2a", 0, 0, 0], ["S", "4g", 0, 0.3328, 0], ["S", "4h", 0, 0.1665, 0.5]], "relaxed_in": "r²SCAN+rVV10", "starting_structure": "a calculated one from the Alexandria database"}, "values": {"electron_mass_mₑ": 0.61, "electron_masses_by_direction_mₑ": {"at 10° from [10−1]": 0.59, "at 10° from [101]": 0.61, "along b": 0.64}, "electron_density_of_states_mass_mₑ": 1.4, "effective_density_of_conduction_states_at_300_K_per_cm3": 4e+19, "conduction_bottom_at": "zone-boundary point k = (0, 1, 0)", "distance_to_the_next_conduction_band_eV": 0.49, "hole_mass_mₑ": 4.0, "hole_masses_by_direction_mₑ": {"along [101]": 1.9, "along [10−1]": 8.9, "along b": 10}, "hole_density_of_states_mass_mₑ": 9.0, "effective_density_of_valence_states_at_300_K_per_cm3": 6.7e+20, "valence_top_at": "near k = (0.33, 0.08, 0.29)", "distance_to_the_next_valence_band_eV": 2.93}, "ground_state": {"method": "r²SCAN+rVV10", "program": "dft", "energy_above_hull_meV_per_atom": 44, "magnetic_order": "none"}, "notes_on_the_results": {"notes": ["The gap of these bands, 0.46 eV, is well under HSE06's with spin–orbit coupling, 0.90, so their edges may be other states than the real ones, or have other shapes.", "The remaining notes are on the crystal's structure and ground state.", "In r²SCAN+rVV10, a gap as narrow as this crystal's is often half the real one, or less."], "on_the_method": {"known_error": "We have no test on bands as narrow as its holes', whose masses depend strongly on the functional, and whose real carriers often hop as small polarons."}}, "run_times": {"this_property": ["r²SCAN+rVV10 single point with band energies, 5 runs (11 atoms, 100 k-points): from 8 s (bands at 68 k-points) to 15 s (bands at 259 k-points) on 16 vCPUs (AMD EPYC), summing to 56 s.", "r²SCAN+rVV10 single point with band energies (11 atoms, 100 k-points, bands at 1 k-point): 15 s on 4 vCPUs (AMD EPYC).", "BoltzTraP2, band interpolation and Boltzmann transport (11 atoms, 3 bands, 579 irreducible k-points): 5 s on 4 vCPUs (AMD EPYC).", "Together these used 16 vCPU-minutes."]}}